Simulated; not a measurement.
{"material": "amorphous Si₇₇Al₂₃ oxynitride with 13% N", "family": "silicate, aluminate and oxynitride glasses", "design": {"Al": 23, "Mg": 0, "Sr": 0, "La": 0, "Y": 0, "Sc": 0, "Ta": 0, "Ti": 0, "nitrogen": 13}, "nominal_atomic_percent": {"Si": 27.8, "Al": 8.3, "O": 55.59, "N": 8.31}, "method": "A learned potential (a NEP fitted to r²SCAN) cooled 16 melts of about 399 atoms from 4009 K at 7 K/ps in LAMMPS. Anions were kept from pairing in the melts, and any percentage of N in the name is of the anions. The densities and neighbours are the potential's, at 300 K, over the 16 that stayed amorphous. The mean coordination counts the anions around a cation, which lie within 2.4 Å of Al and 2.1 Å of Si, or 0.1 Å more for nitrogen. The neighbours are counted in the same way. The rest are means over small cells, which the potential quenched faster. r²SCAN in the DFT code relaxed the atoms without spin, in a cell whose volume the potential had set, and HSE06 was run on the result. A gap lies between a cell's highest filled and lowest empty levels at Γ, so tail and defect states count. The formation energy is from the elements' crystals and O₂ and N₂ molecules, with no correction. The quench is many orders of magnitude faster than any real melt's, and the glass has no hydrogen or pores, so a deposited film may be denser or lighter. This composition may crystallise, unmix or lose nitrogen when it is really melted.", "check_against_measurements": {"summary": "This method's density was compared with 56 measurements on bulk silicate, aluminate and oxynitride glasses, of which 23 were new after the potential's last refit. It was 4% low on average and 11% low at worst, in the only glass with Ta, and a change between two glasses was off by 3.7% (root mean square). Only one glass had Ti, and every one with nitrogen also had Mg, Sr, Sc, Y or La. The number density is the same quantity over the known mean mass, so it has the same errors. No deposited film was compared, and nor was any gap, formation energy or coordination number.", "properties": {"density": {"bar": "met", "least_change_taken_as_resolved": "8%"}, "number density": {"bar": "met", "least_change_taken_as_resolved": "8%"}}}, "density_g_per_cm3": {"mean": 2.446, "standard_error": 0.008}, "atoms_per_nm3": {"mean": 73.259, "standard_error": 0.252}, "mean_coordination": {"mean": 4.025, "standard_error": 0.003}, "formation_energy_ev_per_atom": {"mean": -2.646, "standard_error": 0.008}, "r2scan_gap_ev": {"mean": 4.249, "standard_error": 0.051}, "hse06_gap_ev": {"mean": 5.228, "standard_error": 0.056}, "each_glass_density_g_per_cm3": [2.432, 2.49, 2.479, 2.464, 2.433, 2.441, 2.407, 2.477, 2.404, 2.423, 2.438, 2.37, 2.459, 2.484, 2.475, 2.456], "neighbours": {"Al": {"O": {"number": 3.54, "distance_angstrom": 1.806}, "N": {"number": 0.577, "distance_angstrom": 1.885}}, "Si": {"O": {"number": 3.264, "distance_angstrom": 1.633}, "N": {"number": 0.734, "distance_angstrom": 1.728}}}, "small_cells": {"asked": 6, "relaxed": 6, "with_hse06": 6, "whose_relaxation_ended_early": 0, "with_crystalline_order": 0}, "run_times": ["a learned potential's quench at 7 K/ps in LAMMPS, 4 melts to a run, 4 runs (399 atoms): 4,625 to 6,716 s each on 4 vCPUs (AMD EPYC).", "a learned potential's quench of 6 small cells in LAMMPS (83 atoms): 472 s on 4 vCPUs (AMD EPYC).", "r²SCAN relaxation, 6 runs (78 to 83 atoms): 18 to 93 s each on 16 vCPUs (AMD EPYC).", "r²SCAN single point, 6 runs (78 to 83 atoms): 6 to 13 s each on 16 vCPUs (AMD EPYC, Intel Xeon).", "HSE06 single point, 6 runs (78 to 83 atoms): 12 to 29 s each on 16 vCPUs (AMD EPYC, Intel Xeon)."]}